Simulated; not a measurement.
{"formula": "NbNi9Ga2", "space_group": "P4/mmm", "property": "orbital make-up of the electronic states", "method": {"name": "r²SCAN, with Löwdin's projections of the states", "program": "our DFT code", "known_error": "In our tests on 61 crystals, our DFT code and VASP agreed within 0.05 eV on a centre and 1 point on a share nine times in ten, but another choice of orbitals often changes a share by 10 to 60% of itself, and typically moves a centre by 0.1 eV, or by 0.3 for an early metal's d and 0.7 for a metal's p."}, "notes": ["Our DFT code projects the states on free atoms' orbitals, made orthogonal by Löwdin's method, and our own script averages over energy, so counts and shares are approximate.", "A shell's centre is the mean energy of the middle 80% of its filled states, over all its element's atoms, and its marks are the means around their 10% and 90% points. Its count includes its share of the bonds, so a formally empty shell has one too.", "Energies are from the Fermi level, and states are counted down to −12 eV, or −17 for Nb 4d, Ga 4s and Ga 4p. A shell may have gaps between its marks, so its centre is a mean and needn't be a level. Weight in a distant band can pull a mark far out, and the centre too.", "Densities of states are of both spins, and are converged to about 5%, except beside narrow peaks and in dips. Those at the Fermi level are averaged over about 0.1 eV, so beside a steep edge they take in its tail.", "The rest of the states lies in shells that aren't named, such as most elements' outer s, or in no orbital, as between the atoms. Most metals' empty p shells aren't projected on, so their neighbours' counts and shares take in part of that weight."], "caution": "The crystal's structure or ground state is in some doubt; see the notes after the results.", "structure": {"cell": {"a": 3.589, "c": 10.591}, "sites": [["Nb", "1a", 0, 0, 0], ["Ni", "1c", 0.5, 0.5, 0], ["Ni", "2e", 0, 0.5, 0.5], ["Ni", "2h", 0.5, 0.5, 0.3365], ["Ni", "4i", 0, 0.5, 0.1711], ["Ga", "2g", 0, 0, 0.3385]], "relaxed_in": "r²SCAN", "starting_structure": "a calculated one, made by putting other elements into a structure from the Materials Project or the Crystallography Open Database and relaxing it with the learned potential PET-OMat"}, "values": {"filled_shells": {"Nb 4d": {"electrons_per_atom": 4.4, "centre_eV": -3.57, "lower_mark_eV": -5.3, "upper_mark_eV": -1.3}, "Ni 3d": {"electrons_per_atom": 8.8, "centre_eV": -2.03, "lower_mark_eV": -3.8, "upper_mark_eV": -0.7}, "Ga 4s": {"electrons_per_atom": 1.3, "centre_eV": -7.49, "lower_mark_eV": -9.8, "upper_mark_eV": -2.5}, "Ga 4p": {"electrons_per_atom": 2.5, "centre_eV": -4.32, "lower_mark_eV": -7.3, "upper_mark_eV": -1.8}}, "states_at_the_fermi_level_per_eV_per_atom": 0.49, "mean_states_per_eV_per_atom_in_ranges_from_the_fermi_level": {"−1.5 to 0 eV": 1.76, "−0.3 to 0 eV": 0.65, "0 to 0.3 eV": 0.32, "0 to 1.5 eV": 0.57}, "shares_at_the_fermi_level_percent": {"Ni 3d": 89, "Ga 4p": 3, "Nb 4d": 3, "Ga 4s": 1, "the rest": 5}, "states_at_the_fermi_level_per_eV_per_atom_of_its_element": {"Nb 4d": 0.17, "Ni 3d": 0.58, "Ga 4s": 0.025, "Ga 4p": 0.089}}, "ground_state": {"method": "r²SCAN", "program": "our DFT code", "energy_above_hull_meV_per_atom": 0, "magnetic_order": "ferromagnetic", "kind_of_order_is_decided_in_this_method": false}, "notes_on_the_results": {"notes": ["Within 1.5 eV of the Fermi level the density of states, per eV and atom and averaged over about 0.1 eV, is highest (2.55) at −1.20 eV. Within 1.5 eV of the Fermi level it is lowest (0.21) at +0.30 eV.", "The remaining notes are on the crystal's structure and ground state.", "The magnetic order is undecided, since the lowest states are too close to rank with confidence. DFT often gives a metal weak moments that the real one lacks, so this one's may not be real."]}, "run_times": {"this_property": ["Our DFT code, r²SCAN single point with density of states (12 atoms, 400 k-points, 2,268-point k-mesh for the density of states, spin-polarised): 55 s on 16 vCPUs (AMD EPYC)."]}}